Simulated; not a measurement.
{"formula": "AcCuSbH", "space_group": "P3m1", "property": "relaxed structure and formation energy", "method": {"name": "r²SCAN", "program": "dft", "known_error": "On compounds other than oxides and halides in our tests, it missed measured formation enthalpies by 0.06 eV per atom and volumes by 1.6% on average."}, "notes": ["A learned potential took the relaxation's first steps, and DFT finished it. No distortion of lower symmetry was looked for, except any that an order of spins or orbitals brings, so the crystal may be unstable against one.", "The values with spin–orbit coupling rest on a further run, with no atom moved. All the others leave it out.", "The hull is built from a list of measured and predicted phases of these elements, in the same method. Most of those were relaxed by a learned potential and then loosely by DFT, which in a few left the potential's cell as it was.", "In our tests the cohesive energies of 22 transition metals missed by 0.4 eV per atom on average, and a compound carries its elements' errors in proportion.", "The formation energy leaves out zero-point energy, which matters with so much hydrogen.", "The formation energy is relative to fcc Ac, fcc Cu, rhombohedral Sb and H₂ molecules.", "Our list of phases has no other structure of this formula, so none was compared.", "Actinium has no stable isotope, so this crystal is radioactive.", "With spin–orbit coupling a gap in r²SCAN is usually too narrow, so it needn't be nearer the real one than the gap without."], "caution": "Some of these results are doubtful; see the notes after them.", "structure": {"cell": {"a": 4.474, "c": 4.742}, "sites": [["Ac", "1a", 0, 0, 0], ["Cu", "1b", "1/3", "2/3", 0.4158], ["Sb", "1c", "2/3", "1/3", 0.5229], ["H", "1b", "1/3", "2/3", 0.0643]], "relaxed_in": "r²SCAN", "before_relaxation": {"source": "a calculated one from the Alexandria database", "space_group": "P3m1", "cell": {"a": 4.493, "c": 4.704}, "sites": [["Ac", "1a", 0, 0, 0], ["Cu", "1b", "1/3", "2/3", 0.4193], ["Sb", "1c", "2/3", "1/3", 0.5229], ["H", "1b", "1/3", "2/3", 0.0598]]}}, "values": {"formation_energy_eV_per_atom": -0.87, "energy_above_hull_meV_per_atom": 0, "cohesive_energy_eV_per_atom": 3.94, "band_gap_eV": 0.52, "gap_is_direct": false, "least_direct_gap_eV": 1.32, "density_g_per_cm3": 8.35, "volume_Å3_per_atom": 20.55, "magnetic_order": "none", "formation_energy_with_spin_orbit_eV_per_atom": -0.867, "band_gap_with_spin_orbit_eV": 0.4, "least_direct_gap_with_spin_orbit_eV": 1.23, "dimensions_of_bonding": 3, "is_polar": true, "nearest_neighbours_Å": {"Cu–H": 1.67, "Ac–H": 2.6, "Cu–Sb": 2.63}, "neighbours": {"Ac": "3 H at 2.60 Å, 3 Cu at 3.25 Å and 6 Sb (3 at 3.43 and 3 at 3.58 Å)", "Cu": "1 H at 1.67 Å, 3 Sb at 2.63 Å and 3 Ac at 3.25 Å", "Sb": "3 Cu at 2.63 Å and 6 Ac (3 at 3.43 and 3 at 3.58 Å)", "H": "1 Cu at 1.67 Å and 3 Ac at 2.60 Å"}, "lowest_mixture_of_other_formulas": [{"formula": "AcSb", "space_group": "Fm-3m", "share_of_atoms": 0.5, "formation_energy_eV_per_atom": -1.515, "structure_is_by_analogy": true}, {"formula": "Cu", "share_of_atoms": 0.25}, {"formula": "H2", "share_of_atoms": 0.25}], "energy_above_that_mixture_meV_per_atom": -112}, "notes_on_the_results": {"notes": ["With a gap as narrow as this crystal's, r²SCAN can put the wrong valley lowest, as it does in Ge.", "Through its 3 H, Ac shares corners with 6 Ac (Ac–H–Ac 119°). That count leaves out Cu and Sb.", "The relaxed crystal is itself among the listed phases, one from Alexandria.", "No moments survive from a start with parallel spins.", "The band gap is indirect, from A to Γ. The least direct gap lies at Γ.", "Without spin–orbit coupling, a narrow gap in r²SCAN of a compound of Sb, Te, Hg or Tl can be too wide as well as too narrow."]}, "run_times": {"relaxation_and_ground_state": ["The learned potential PET-MAD, first guess at the structure, which DFT may not use (4 atoms): 11 s on 4 vCPUs (Intel Xeon).", "r²SCAN single point, 4 runs (4 atoms): from 9 s (144 k-points) to 19 s (5×5×5 k-mesh, spin-polarised) on 4 vCPUs, summing to 56 s.", "r²SCAN relaxation (4 atoms, 288 k-points, 7 steps): 54 s on 4 vCPUs (Intel Xeon).", "r²SCAN single point with band energies, 4 runs (4 atoms, 336 k-points): from 10 s (bands at 6 k-points) to 24 s (bands at 189 k-points) on 4 vCPUs, summing to 63 s.", "r²SCAN+SOC single point with band energies (4 atoms, 144 k-points, bands at 10 k-points): 32 s on 4 vCPUs (Intel Xeon).", "r²SCAN+SOC single point with band energies (4 atoms, 144 k-points, with a search for the band edges over many further k-points): 22 s on 16 vCPUs (AMD EPYC).", "Together these used 20 vCPU-minutes."]}}